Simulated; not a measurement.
{"film": "amorphous In–Ga–Zn oxide (In:Ga:Zn = 2:1:1)", "defect": "one added O", "series": "Added O atoms in amorphous In–Ga–Zn oxide (In:Ga:Zn = 2:1:1), from site to site", "method": "Plane-wave PAW DFT in our DFT code, at the one k-point (¼, ¼, ¼) and at the film's own fixed lattice. r²SCAN found the structures, with the middle of a smooth cutoff at 330 eV in the searches and then at 540 eV. HSE06, DD-PBE0 and HISS are single points at those structures, at 510 eV. DD-PBE0 has 1/ε∞ = 0.267 of exact exchange, by the film's calculated ε∞, and HISS is a double range-separated hybrid. An even number of electrons was relaxed without spin, and then tested for a lower magnetic state in r²SCAN, but in the hybrids only at a peroxide's saddles with a narrow gap. \"HSE06, relaxed\" is no single point, but has each structure converged again in HSE06. At each charge DFT relaxed starting structures about the site. Where a first round of those gave a form of the wanted sort, with an even number of electrons, a learned potential proposed more. The lowest form of that sort was taken, which needn't be the lowest in the cell. Where hops were searched, it then settled, step by step, into any lower minimum that it reaches with its charge kept, either over less than 0.2 eV or, if that minimum is no hop away, by a way no higher than its lowest hop. The film wasn't annealed about it. At −2 the added O is an oxide ion like the rest, and is taken to be the one that is left over when all O are matched to the perfect film's sites by the least movement. At 0 two O are bonded, as a peroxide. The first starts lay within about 3.5 Å of the chosen O, and were followed wherever they relaxed to. The charge −1, which has one hole within 4.2 Å of the added O, was searched from their forms. A single hole counts as trapped if two atoms have at least 0.45 of its spin in r²SCAN, by Hirshfeld's moments. r²SCAN tends to spread a hole, and to distort the film too little about it. It may find none where a hybrid would, and the hybrids' single points may bind one too weakly. That, or a missed form, would make the correlation energy U too low. So a hole was also relaxed in HSE06 directly, with the metals pushed back from one O near the defect, and the spin set there. It began from r²SCAN's lowest minimum, or from the form with no hole, and r²SCAN's starts may include its result. In \"HSE06, relaxed\", levels and comparisons between sites take the lower of the two forms, unless that hole went over 4.2 Å away. Where it's over 0.1 eV the lower, those comparisons leave out the other methods' values that involve this charge, as a film's means always do. They leave out those values in every method where HSE06's hole didn't stay at the defect, and r²SCAN's lies over 0.2 eV above one that spread or went elsewhere. A formation energy has the Fermi level at the same method's conduction edge, counts O from ½O₂ at rest, and has Kumagai and Oba's correction for a charge's images. A level (q/q′) is the Fermi level at which those charges' lowest forms tie. Unless they say otherwise, levels are counted from the same method's conduction edge in the perfect cell, with its atoms at rest, so a positive one is in the band. The valence edge is that cell's highest filled level, and a level under it means that the holes would rather be in the band. Two charges' forms may lie at different places, and what is calculated from both then includes the energy of that move. The edges are from a 2×2×2 mesh through Γ. Electrons that spread over more than a quarter of the atoms are the band's, and give no value. Atoms' charges and spins, lengths and harmonic wavenumbers are r²SCAN's, the last with all but the defect's own atoms held. A free energy adds the ideal gases, those atoms' modes and an O₂'s spin states, less the chosen O's three modes for each O of the film that those atoms include or replace, and no other change in the film's vibrations or edges. To see whether the glass itself had relaxed, each of r²SCAN's forms was undone and relaxed, which can miss a gain. A form one hop away wasn't, and may include one. It's the end of a hop that was recorded, and others may end lower. In, Ga and Zn count as bonded to O, F or N within 2.65, 2.35 and 2.5 Å, and to Cl within 0.35 more. Two anions are bonded within 2.1 Å, or 2.3 with Cl. A metal's count of O leaves out an added O₂. Its bond to O is broken or made if it passes that length by 0.15 Å on both sides. Coordinates are in Å from the middle of the defect's anions, or from the O that has most of a lone hole, as are a form's distances to the chosen site and to other forms. The film's change leaves out any atom that is added or taken out, with its bonds.", "film's_making": "The film is modelled by 8 cubic, periodic and stoichiometric cells of 171 atoms, with no surface and no hydrogen of their own. A learned potential cooled each from a melt, at 10 K/ps from 1,900 to 700 K, at no pressure. r²SCAN relaxed the cells to zero pressure, though a cube keeps a shear stress of about 1 GPa, and aged them: it put a vacancy (neutral, and +2) or a proton at each O, or a hydride beside each metal atom, relaxed, undid that and relaxed again, and kept any form that was over 0.04 eV lower with no O–O or metal–metal bond. A wider search can still find lower ones. A sputtered or ALD film isn't made so, and its structure may differ.", "known_errors": "At 30 sites of ten such defects in three compositions, r²SCAN's search was repeated with up to twice the starts and other random shakes. Of their 55 forms, 51 kept their energy within 0.05 eV. The other four differed by 0.3 to 0.5 eV (20 to 35% of r²SCAN's mean gap), two each way, so a search can miss a lower form. In cells four times as large, relaxed again in r²SCAN at the lower cutoff and with no new search, 55 formation energies moved by 0.13 eV, and 39 levels by 0.12 (root mean squares; both about 9% of that gap). Those of charged added O, of two holes and of two trapped electrons moved by up to 0.5. At the same structures, 16 r²SCAN levels differed in VASP by 0.04 eV, and 47 formation energies by 0.08 (root mean squares; 3 and 6% of that gap). From each method's conduction edge, 27 two-electron levels of added O, and of N, F or Cl in an O's place, lay on average 0.60 eV higher in r²SCAN than in the RPA with G₀W₀'s edge, and 0.42 higher in HSE06 (20 and 14% of G₀W₀'s gap). DD-PBE0's and HISS's differed from the RPA's by 2 and 4% of it (root mean squares).", "lab_check": "No energy or level of this defect in an amorphous film was compared with a measurement, so those and their trends with composition are unchecked. We found no sound measured energy of a peroxide of In, Ga or Zn. In crystals, the enthalpies of making Li₂O₂, SrO₂ and BaO₂ from their metals' oxides and O₂ were compared with measured ones, at 298 K and with r²SCAN's harmonic modes. HSE06's were too high by 0.29 eV for each added O (a root mean square; 49% of their size), which misses our bar of 0.2 eV, DD-PBE0's by 49%, HISS's by 41% and r²SCAN's by 27%. HSE06's changes between metals were off by 17% of the measured changes, within our bar of 50%. HSE06's gap of amorphous InGaZnO₄ is 21% under measured ones, and DD-PBE0's and HISS's are 8 to 9% over.", "cell": {"atoms": "In36 Ga18 Zn18 O99", "side_Å": 13.19, "film's_density_g/cm³": 6.1}, "site": "cell 5, site 146, an O that was chosen at random, apart from its cell's others", "cell's_gap_eV": {"r²SCAN": 1.26, "HSE06": 2.34, "DD-PBE0": 3.2, "HISS": 3.25, "HSE06, relaxed": 2.39}, "calculated_static_permittivity_in_the_correction": 13.8, "charges": [{"charge": "0", "starting_structures": "42", "it_is": "a peroxide ion", "bonds": ["O–O at 1.494 Å"], "its_anions": [{"atom": "O", "its_metals_(and_how_many_O_each_has)": "Ga at 2.09 Å (5 O), In at 2.29 Å (5 O)", "Bader_charge_e": -0.7}, {"atom": "O", "its_metals_(and_how_many_O_each_has)": "In at 2.18 Å (5 O), In at 2.19 Å (6 O)", "Bader_charge_e": -0.74}], "from_the_chosen_site_Å": 3.63, "film's_change": {"furthest_move": "O by 0.65 Å", "move_over_0.5_Å": "1 O", "bonds_broken": "1 In–O"}, "atoms_within_3.5_Å_xyz": "O 0.09 0.73 -0.11; O -0.09 -0.73 0.11; In 0.13 -0.85 2.28; In 0.57 -1.51 -1.83; Ga -1.32 1.49 -1.46; In 2.36 0.78 0.16; O -0.60 0.23 -2.58; O 1.66 0.64 2.12; O 2.61 -0.90 -1.09; O -1.48 0.49 2.53; O -2.80 1.24 -0.27; O -0.23 3.01 -1.27; Ga -2.59 1.56 1.56", "its_own_atoms'_wavenumbers_cm⁻¹": [847, 505, 434, 295, 254, 205], "highest_filled_Kohn–Sham_level,_where_it's_over_the_valence_edge_and_lies_at_the_defect,_from_the_conduction_edge_eV": {"HSE06, relaxed": -2.24}, "formation_energy_eV": {"r²SCAN": 0.63, "HSE06": 0.87, "DD-PBE0": 0.87, "HISS": 0.9, "HSE06, relaxed": 0.85}, "to_add_for_a_free_energy_eV": {"against": "0.2 bar of O₂"}}, {"charge": "−1", "starting_structures": "8", "its_anions": [{"atom": "O", "its_metals_(and_how_many_O_each_has)": "Ga at 2.05 Å (5 O), Zn at 2.09 Å (5 O), In at 2.19 Å (6 O), In at 2.51 Å (6 O)", "Bader_charge_e": -1.08, "spin": 0.42}], "atoms_with_at_least_0.1_of_the_hole's_spin": [{"atom": "O", "its_metals_(and_how_many_O_each_has)": "Ga at 2.05 Å (5 O), Zn at 2.09 Å (5 O), In at 2.19 Å (6 O), In at 2.51 Å (6 O)", "Bader_charge_e": -1.08, "spin": 0.42, "is_the_defect's_own_atom": true}, {"atom": "O", "its_metals_(and_how_many_O_each_has)": "Ga at 1.93 Å (5 O), Zn at 2.18 Å (5 O), In at 2.25 Å (6 O), In at 2.38 Å (6 O)", "Bader_charge_e": -1.12, "spin": 0.35, "from_the_first_Å": 2.31, "is_the_defect's_own_atom": false}], "from_the_chosen_site_Å": 5.77, "film's_change": {"furthest_move": "O by 1.06 Å", "move_over_0.5_Å": "1 O", "bonds_made": "1 In–O"}, "atoms_within_3.5_Å_xyz": "O 0.00 0.00 0.00; Ga -0.88 -1.14 1.46; Zn 1.92 0.28 0.80; In 0.02 1.52 -1.57; O 0.98 -1.62 1.33; In -1.45 -1.25 -1.63; O -1.99 0.75 -1.60; O -2.05 -1.95 0.25; O -1.47 0.31 2.45; O 0.19 -0.26 -2.87; O 2.17 1.73 -0.84; O 1.21 1.87 1.90; In -1.04 2.23 1.82; O -0.53 3.01 -0.08; O -0.04 -2.87 -1.56", "formation_energy_eV": {"r²SCAN": 0.08, "HSE06": 0.35, "DD-PBE0": -0.02, "HISS": -0.07, "HSE06, relaxed": 0.3}, "of_which_the_images'_correction_in_r²SCAN_eV": 0.12, "the_hole_as_it_relaxed_in_HSE06_directly,_with_that_method's_lengths_and_spins": {"its_anions": [{"atom": "O", "its_metals_(and_how_many_O_each_has)": "Ga at 2.05 Å (5 O), Zn at 2.09 Å (5 O), In at 2.22 Å (6 O), In at 2.54 Å (6 O)", "spin": 0.45}], "atoms_with_at_least_0.1_of_the_hole's_spin": [{"atom": "O", "its_metals_(and_how_many_O_each_has)": "Ga at 2.05 Å (5 O), Zn at 2.09 Å (5 O), In at 2.22 Å (6 O), In at 2.54 Å (6 O)", "spin": 0.45, "is_the_defect's_own_atom": true}, {"atom": "O", "its_metals_(and_how_many_O_each_has)": "Ga at 1.93 Å (5 O), In at 2.22 Å (6 O), Zn at 2.28 Å (5 O), In at 2.45 Å (6 O)", "spin": 0.44, "from_the_first_Å": 2.22, "is_the_defect's_own_atom": false}], "from_the_chosen_site_Å": 5.8, "from_the_other_charges'_forms_Å": {"0": 6.3, "−2": 0.1}, "film's_change": {"furthest_move": "O by 1.04 Å", "move_over_0.5_Å": "1 O", "bonds_made": "1 In–O"}, "formation_energy_eV": {"HSE06, relaxed": 0.3}}}, {"charge": "−2", "starting_structures": "39", "it_is": "an oxide ion", "its_anions": [{"atom": "O", "its_metals_(and_how_many_O_each_has)": "Zn at 2.02 Å (5 O), Ga at 2.04 Å (5 O), In at 2.12 Å (6 O), In at 2.44 Å (6 O)", "Bader_charge_e": -1.33}], "from_the_chosen_site_Å": 5.74, "film's_change": {"furthest_move": "O by 1.27 Å", "move_over_0.5_Å": "3 O", "bonds_made": "1 In–O"}, "atoms_within_3.5_Å_xyz": "O 0.00 0.00 0.00; Zn 1.82 0.21 0.84; Ga -0.81 -1.16 1.48; In -0.02 1.49 -1.51; In -1.42 -1.22 -1.56; O 0.98 -1.80 1.53; O -2.03 0.75 -1.78; O -2.04 -1.95 0.30; O 0.20 -0.29 -2.86; O -1.46 0.28 2.48; O 2.16 1.78 -0.81; O 1.18 1.86 1.94; In -1.05 2.20 1.85; O -0.58 3.01 -0.05; O -0.04 -2.88 -1.50; In 1.47 -3.15 -0.10", "its_own_atoms'_wavenumbers_cm⁻¹": [554, 404, 255], "highest_filled_Kohn–Sham_level,_where_it's_over_the_valence_edge_and_lies_at_the_defect,_from_the_conduction_edge_eV": {"r²SCAN": -0.65, "HSE06": -1.68, "DD-PBE0": -2.54, "HISS": -2.57, "HSE06, relaxed": -1.75}, "formation_energy_eV": {"r²SCAN": -0.56, "HSE06": -0.72, "DD-PBE0": -1.49, "HISS": -1.69, "HSE06, relaxed": -0.78}, "of_which_the_images'_correction_in_r²SCAN_eV": 0.45, "to_add_for_a_free_energy_eV": {"against": "0.2 bar of O₂", "100 °C": 0.38}}], "between_the_charges'_forms_in_r²SCAN_Å": {"0 and −1": 6.2, "0 and −2": 6.2, "−1 and −2": 0.1}, "levels_from_the_conduction_edge_eV": {"(0/−2)": {"r²SCAN": -0.59, "HSE06": -0.79, "DD-PBE0": -1.18, "HISS": -1.3, "HSE06, relaxed": -0.82}, "(0/−1)": {"r²SCAN": -0.55, "HSE06": -0.51, "DD-PBE0": -0.89, "HISS": -0.97, "HSE06, relaxed": -0.55}, "(−1/−2)": {"r²SCAN": -0.64, "HSE06": -1.07, "DD-PBE0": -1.47, "HISS": -1.62, "HSE06, relaxed": -1.08}}, "those_levels_over_the_valence_edge_eV": {"(0/−2)": {"r²SCAN": 0.66, "HSE06": 1.55, "DD-PBE0": 2.02, "HISS": 1.95, "HSE06, relaxed": 1.58}, "(0/−1)": {"r²SCAN": 0.71, "HSE06": 1.83, "DD-PBE0": 2.32, "HISS": 2.28, "HSE06, relaxed": 1.84}, "(−1/−2)": {"r²SCAN": 0.62, "HSE06": 1.27, "DD-PBE0": 1.73, "HISS": 1.63, "HSE06, relaxed": 1.31}}, "correlation_energy_U,_the_second_electron's_level_less_the_first's_eV": {"r²SCAN": -0.09, "HSE06": -0.56, "DD-PBE0": -0.58, "HISS": -0.65, "HSE06, relaxed": -0.53}, "stablest_of_these_charges_at_the_conduction_edge,_before_any_hop": {"r²SCAN": "−2", "HSE06": "−2", "DD-PBE0": "−2", "HISS": "−2", "HSE06, relaxed": "−2"}, "those_methods_agree_on_it": true, "note_on_the_runs": "A run of rough relaxations has up to four, with the time of all and the steps of the longest.", "run_times": ["rough r²SCAN relaxations of a search, in our DFT code, 33 runs (171 to 172 atoms): 219 to 2,305 s each on 4 vCPUs (AMD EPYC, Intel Xeon).", "relaxations with a learned potential, and not DFT, 2 runs (172 atoms): 7 to 10 s each on one shared H100.", "r²SCAN relaxation and single point, in our DFT code, 4 runs (171 to 172 atoms): 189 to 736 s each on 8 vCPUs (AMD EPYC, Intel Xeon).", "single points in HSE06, DD-PBE0, HISS, with the search for lower states, in our DFT code, 4 runs (171 to 172 atoms): 45 to 143 s each on one H100.", "HSE06 relaxation and single point, in our DFT code, 4 runs (172 atoms): 23 to 60 s each on one H100.", "r²SCAN force constants by finite differences, in our DFT code, 3 runs (171 to 172 atoms): 255 to 1,498 s each on 8 vCPUs (AMD EPYC, Intel Xeon).", "the molecule O₂ in each method, in our DFT code (2 atoms): 291 s on 8 vCPUs (AMD EPYC).", "rough r²SCAN relaxations of a search, in our DFT code (171 atoms): 49 s on 8 vCPUs (AMD EPYC).", "HSE06 relaxation and single point, in our DFT code (171 atoms): 23 s on one H200.", "single points in r²SCAN, HSE06, DD-PBE0, HISS, with the search for lower states, in our DFT code (171 atoms): 144 s on one H200.", "single points in HSE06, with the search for lower states, in our DFT code (171 atoms): 37 s on one H200."]}